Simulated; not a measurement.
{"formula": "Y4Cu5Zn3", "space_group": "Pm", "property": "orbital make-up of the electronic states", "method": {"name": "r²SCAN, with Löwdin's projections of the states", "program": "our DFT code", "known_error": "In our tests on 61 crystals, our DFT code and VASP agreed within 0.05 eV on a centre and 1 point on a share nine times in ten, but another choice of orbitals often changes a share by 10 to 60% of itself, and typically moves a centre by 0.1 eV, or by 0.3 for an early metal's d and 0.7 for a metal's p."}, "notes": ["Our DFT code projects the states on free atoms' orbitals, made orthogonal by Löwdin's method, and our own script averages over energy, so counts and shares are approximate.", "A shell's centre is the mean energy of the middle 80% of its filled states, over all its element's atoms, and its marks are the means around their 10% and 90% points. Its count includes its share of the bonds, so a formally empty shell has one too.", "In our tests against measurement (in arXiv:1505.05245 and arXiv:2007.11150), r²SCAN put the d states of Zn and Cd 1.6 to 3.2 eV too high.", "Energies are from the Fermi level, and states are counted down to −12 eV, or −17 for Y 4d and Zn 3d. A shell may have gaps between its marks, so its centre is a mean and needn't be a level. Weight in a distant band can pull a mark far out, and the centre too.", "Densities of states are of both spins, and are converged to about 5%, except beside narrow peaks and in dips. Those at the Fermi level are averaged over about 0.1 eV, so beside a steep edge they take in its tail.", "The rest of the states lies in shells that aren't named, such as most elements' outer s, or in no orbital, as between the atoms. Most metals' empty p shells aren't projected on, so their neighbours' counts and shares take in part of that weight.", "The d shell of Y is wide enough to take in part of the neighbours' states, so its weight in the filled states and at the Fermi level can be too high."], "values": {"filled_shells": {"Y 4d": {"electrons_per_atom": 2.4, "centre_eV": -2.12, "lower_mark_eV": -5.1, "upper_mark_eV": -0.2}, "Cu 3d": {"electrons_per_atom": 9.7, "centre_eV": -3.22, "lower_mark_eV": -3.8, "upper_mark_eV": -2.5}, "Zn 3d": {"electrons_per_atom": 9.9, "centre_eV": -7.34, "lower_mark_eV": -7.4, "upper_mark_eV": -7.2}}, "states_at_the_fermi_level_per_eV_per_atom": 0.64, "mean_states_per_eV_per_atom_in_ranges_from_the_fermi_level": {"−1.5 to 0 eV": 0.49, "−0.3 to 0 eV": 0.64, "0 to 0.3 eV": 0.63, "0 to 1.5 eV": 0.67}, "shares_at_the_fermi_level_percent": {"Y 4d": 55, "Cu 3d": 5, "the rest": 39}, "states_at_the_fermi_level_per_eV_per_atom_of_its_element": {"Y 4d": 1.05, "Cu 3d": 0.08, "Zn 3d": 0.01}}, "structure": {"cell": {"a": 6.911, "b": 4.356, "c": 7.292, "beta": 91.59}, "sites": [["Y", "1a", 0, 0, 0], ["Y", "1a", 0.4946, 0, 0.9019], ["Y", "1b", 0.0192, 0.5, 0.3981], ["Y", "1b", 0.5151, 0.5, 0.4891], ["Cu", "1a", 0.2093, 0, 0.6061], ["Cu", "1a", 0.3175, 0, 0.2803], ["Cu", "1a", 0.7082, 0, 0.283], ["Cu", "1b", 0.307, 0.5, 0.1106], ["Cu", "1b", 0.8042, 0.5, 0.7872], ["Zn", "1a", 0.8209, 0, 0.6173], ["Zn", "1b", 0.1897, 0.5, 0.7775], ["Zn", "1b", 0.6939, 0.5, 0.1138]], "relaxed_in": "r²SCAN", "starting_structure": "a guess, made by putting other elements into another crystal's structure, and relaxing or resizing it with learned potentials"}, "ground_state": {"method": "r²SCAN", "program": "our DFT code", "energy_above_hull_meV_per_atom": 4, "magnetic_order": "none"}, "notes_on_the_results": {"notes": ["Within 1.5 eV of the Fermi level the density of states, per eV and atom and averaged over about 0.1 eV, is highest (0.90) at +1.10 eV. It stays above half of that from −0.83 to +1.48 eV. Within 1.5 eV of the Fermi level it is lowest (0.29) at −1.30 eV."]}, "run_times": {"this_property": ["Our DFT code, r²SCAN single point with density of states (12 atoms, 200 k-points, 1,350-point k-mesh for the density of states): 1.9 min on 16 vCPUs (AMD EPYC)."]}}